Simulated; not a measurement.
{"formula": "ScIr6Al5", "space_group": "Immm", "property": "Mössbauer parameters", "of": {"nucleus": "193Ir"}, "method": {"name": "r²SCAN", "program": "dft", "known_error": "These runs use's own PAW data, which differ from the ground state's."}, "notes": ["Spin–orbit coupling is left out, which can move the gradients at and beside Ir. In our tests it moved some heavy elements' by next to nothing, and Bi's in Bi₂Se₃ by over half."], "caution": "Some of these results are doubtful; see the notes after them.", "values": {"sites": {"Ir1": {"isomer_shift_mm_per_s": -0.23, "quadrupole_splitting_mm_per_s": 0.52, "Vzz_1e21_V_per_m2": 3.13, "asymmetry": 0.7, "Vzz_axis": "along a"}, "Ir2": {"isomer_shift_mm_per_s": -0.43, "quadrupole_splitting_mm_per_s": 0.53, "Vzz_1e21_V_per_m2": 3.24, "asymmetry": 0.63, "Vzz_axis": "at 28° to its shortest bond (to Al)"}}, "mean_isomer_shift_mm_per_s": -0.36}, "structure": {"cell": {"a": 4.282, "b": 6.07, "c": 12.833}, "sites": [["Sc", "2a", 0, 0, 0], ["Ir", "4h", 0, 0.2396, 0.5], ["Ir", "8l", 0, 0.2551, 0.1701], ["Al", "2d", 0.5, 0, 0.5], ["Al", "4i", 0, 0, 0.3323], ["Al", "4j", 0.5, 0, 0.165]], "relaxed_in": "r²SCAN", "starting_structure": "a calculated one from the Alexandria database"}, "ground_state": {"method": "r²SCAN", "program": "dft", "energy_above_hull_meV_per_atom": 3, "magnetic_order": "none"}, "notes_on_the_results": {"notes": ["The parameters are for atoms at rest. Velocities are for the γ ray of 73 keV. The splitting has the sign of eQVzz, for the ground level's tabulated quadrupole moment Q of +751 mb (Stone, IAEA, INDC(NDS)-0833, 2021). A site's number counts its element's sites in the structure's order.", "At Ir2, a coarser mesh of k-points changes the quadrupole splitting by 0.03 mm/s.", "By Löwdin's projections in the DFT code, Ir1's d orbitals hold 8.16 electrons, and dxy + dx²−y² − (dxz + dyz)/2 − dz² is +0.01, with z along the axis of Vzz; Ir2's d orbitals hold 8.17 electrons, and dxy + dx²−y² − (dxz + dyz)/2 − dz² is +0.01, with z along the axis of Vzz. These counts move charge from anions to cations, so they compare only between sites with like neighbours, and to about 0.03 electron. A positive imbalance makes Vzz more positive, but uneven p orbitals, which aren't counted, often outweigh it.", "The isomer shift is against Ir metal, from the density at the nucleus by a straight line that is fitted to the measured shifts of 7 sites. So few sites make the known error itself unsure, and five of them are complex ions, which we calculated in salts of our own choice."]}, "run_times": {"this_property": ["r²SCAN single point with electric field gradients (12 atoms, 1,125 k-points): 1.9 min on 4 vCPUs (Intel Xeon).", "r²SCAN single point with electric field gradients on a coarser k-mesh as a check (12 atoms, 540 k-points): 41 s on 4 vCPUs (Intel Xeon).", "r²SCAN single point (12 atoms, 540 k-points): 27 s on 4 vCPUs (AMD EPYC).", "Together these used 12 vCPU-minutes."]}}